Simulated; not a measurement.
{"formula": "Ca5In4Sb5", "space_group": "P4nc", "property": "electric field gradients and quadrupole couplings", "method": {"name": "r²SCAN+rVV10", "program": "dft", "known_error": "In our tests on 74 crystals, 83 quadrupole couplings of various elements lay typically 10% from the measured ones, and within 25% four times in five, though small ones can be far off."}, "notes": ["The gradients are for atoms at rest. Vzz is the tensor's principal value of largest size. A coupling is the size of eQVzz/h, for the isotope's tabulated quadrupole moment Q (Stone, IAEA, INDC(NDS)-0833, 2021). A site's number counts its element's sites in the structure's order.", "Spin–orbit coupling is left out, which can move the gradients at and beside In and Sb. In our tests it moved some heavy elements' by next to nothing, and Bi's in Bi₂Se₃ by over half."], "caution": "Some of these results are doubtful; see the notes after them.", "values": {"sites": {"Ca1": {"Vzz_1e21_V_per_m2": 0.91, "asymmetry": 0.0, "isotope": "43Ca", "quadrupole_coupling_size_MHz": 0.895, "highest_NQR_line_MHz": 0.192}, "Ca2": {"Vzz_1e21_V_per_m2": -1.47, "asymmetry": 0.69, "isotope": "43Ca", "quadrupole_coupling_size_MHz": 1.45, "highest_NQR_line_MHz": 0.295}, "In": {"Vzz_1e21_V_per_m2": 11.2, "asymmetry": 0.35, "isotope": "115In", "quadrupole_coupling_size_MHz": 209, "highest_NQR_line_MHz": 34.5}, "Sb1": {"Vzz_1e21_V_per_m2": 17.1, "asymmetry": 0.0, "Vzz_axis": "along c (towards a neighbouring Ca)", "isotope": "121Sb", "quadrupole_coupling_size_MHz": 224, "highest_NQR_line_MHz": 67.2}, "Sb2": {"Vzz_1e21_V_per_m2": 20.2, "asymmetry": 0.65, "Vzz_axis": "at 20° to its shortest bond (to In)", "isotope": "121Sb", "quadrupole_coupling_size_MHz": 265, "highest_NQR_line_MHz": 74.2}}}, "structure": {"cell": {"a": 9.78, "c": 8.503}, "sites": [["Ca", "2a", 0, 0, 0], ["Ca", "8c", 0.0992, 0.3032, 0.324], ["In", "8c", 0.0774, 0.8063, 0.6694], ["Sb", "2a", 0, 0, 0.3615], ["Sb", "8c", 0.0904, 0.6869, -0.0056]], "relaxed_in": "r²SCAN+rVV10", "starting_structure": "a guess, made by putting other elements into a known structure and scaling its cell"}, "ground_state": {"method": "r²SCAN+rVV10", "program": "dft", "energy_above_hull_meV_per_atom": 88, "magnetic_order": "none"}, "notes_on_the_results": {"notes": ["By Löwdin's projections, Sb1's p orbital along the axis of Vzz holds 1.17 electrons, and the two across it 1.37 each on average; Sb2's p orbital along the axis of Vzz holds 1.08 electrons, and the two across it 1.39 each on average. These counts move charge from anions to cations, so they compare only between sites with like neighbours, and to about 0.03 electron. In our tests such counts followed large changes of a gradient, but not always those of about 10%.", "At Ca1, Ca2 and In, a coarser mesh of k-points may change the gradient by up to a quarter, or by 0.04 × 10²¹ V/m² where it is small.", "The remaining notes are on the crystal's structure and ground state.", "The ground state's Fermi level lies about 0.2 eV below a gap of about 0.5 eV, with 2 holes between them for every 28 atoms."]}, "run_times": {"this_property": ["r²SCAN+rVV10 single point with electric field gradients, 2 runs (28 atoms): 26 s (128 k-points) and 43 s (72 k-points) on 16 vCPUs.", "r²SCAN+rVV10 single point (28 atoms, 108 k-points): 68 s on 16 vCPUs (Intel Xeon).", "Together these used 37 vCPU-minutes."]}}